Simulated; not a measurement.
{"formula": "KH2F4", "space_group": "P-1", "property": "magnetic ground state among collinear orders", "method": {"name": "r²SCAN+rVV10", "program": "dft", "known_error": "On insulators without a U in our tests, it told rightly whether a magnet has a net moment or is an antiferromagnet in 124 of 135, missed measured ordered moments by 0.4 μB on average, and gave an order to 9 of 22 that really have none. Its competing phases and elements may have used any of our builds. Put on one zero, their energies agreed within 0.13 meV per atom in nine of ten, but about one magnetic run in fifty ended in another state."}, "notes": ["The moments are spins alone, and a site's is that within a sphere whose radius is about 0.4 of its atom's shortest bond.", "A label such as F1 counts that element's sites, in the structure's order.", "Where the moments lie on non-metals, the gap in r²SCAN+rVV10 can be far narrower than a hybrid functional's."], "caution": "Some of these results are doubtful; see the notes after them.", "values": {"magnetic_order": "antiferromagnetic", "kind_of_order_is_decided_in_this_method": true, "net_moment_μB_per_formula_unit": 0.0, "site_moments_μB": {"F1": [0.4, -0.4], "F2": [0.41, -0.41]}, "list_of_orders": [{"order": "the ground state's order (spins opposed in none of the F2–F2 pairs at 2.84 Å, none of the F1–F1 pairs at 2.85 Å and all of the F1–F2 pairs at 2.96 Å)", "energy_meV_per_magnetic_atom": -0.7}, {"order": "spins opposed in all of the F2–F2 pairs at 2.84 Å, all of the F1–F1 pairs at 2.85 Å and all of the F1–F2 pairs at 2.96 Å", "energy_meV_per_magnetic_atom": -0.4}, {"order": "parallel spins", "energy_meV_per_magnetic_atom": 0}]}, "structure": {"cell": {"a": 4.666, "b": 6.066, "c": 6.632, "alpha": 85.03, "beta": 69.89, "gamma": 76.06}, "sites": [["K", "2i", 0.1472, 0.251, 0.207], ["H", "2i", 0.2138, 0.1221, 0.7373], ["H", "2i", 0.4522, 0.6259, 0.2664], ["F", "2i", 0.1119, 0.3094, 0.6158], ["F", "2i", 0.2327, 0.8117, 0.3892], ["F", "2i", 0.2761, 0.9988, 0.8299], ["F", "2i", 0.3966, 0.4968, 0.8268]], "relaxed_in": "r²SCAN+rVV10", "starting_structure": "a calculated one from the Alexandria database"}, "ground_state": {"method": "r²SCAN+rVV10", "program": "dft", "energy_above_hull_meV_per_atom": 50}, "notes_on_the_results": {"notes": ["By their coarse meshes of k-points, the list's energies can be several meV off.", "The lowest orders that were compared lie within 1 meV per magnetic atom of each other, so in this method the crystal would order only below about 10 K, if at all, unless other pairs of spins couple more strongly.", "The crystal's structure is within 0.1 Å of space group C2/c.", "The crystal's relaxation began in space group Fddd with 14 atoms in the primitive cell, and didn't keep that symmetry.", "Spins are parallel out to 2.85 Å, and opposed in all of the F1–F2 pairs at 2.96 Å and in none at 3.33 Å. The spins form (100) layers 1.5 to 2.8 Å apart, two up and two down.", "This is the lowest state found from 28 collinear starts. The list's distances and energies, per magnetic atom, are from rougher runs with fewer k-points, on one structure close to the final one. With the two compared states relaxed and with the full k-points, this state lies 0.7 meV per magnetic atom below parallel spins. The list leaves out further states, from +0.1 up. The atoms that count as magnetic here are half of the F.", "Parallel spins gain 111 meV per magnetic atom by a distortion that changes the crystal's symmetry, to which an opposed order led, and the comparison allows for that."]}}